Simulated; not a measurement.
{"formula": "Mn2TaTe3", "space_group": "P2_1/m", "property": "band gap", "method": {"name": "HSE06, without phonons or spin–orbit coupling", "program": "dft", "known_error": "In our tests HSE06 left no gap in two magnets that are measured to have one of about 1 eV or more."}, "notes": ["The calculation keeps the crystal's symmetry, so it could miss a gap that needs orbitals or charges to order, or atoms to pair.", "Spin–orbit coupling, which is left out, can open a gap in a partly filled 4d or 5d shell.", "The remaining notes are on the crystal's structure and ground state.", "The magnetic orders were compared without spin–orbit coupling, which is strong on Ta, and can change which is lowest.", "r²SCAN+rVV10 can give a metal moments that are too large, or that the real one lacks, and can choose the wrong order.", "r²SCAN's large moments on Mn made several metals' volumes over 5% too large in our tests."], "structure": {"cell": {"a": 7.779, "b": 3.832, "c": 10.537, "beta": 103.51}, "sites": [["Mn", "2e", 0.0536, 0.25, 0.4243], ["Mn", "2e", 0.6149, 0.25, 0.0873], ["Ta", "2e", 0.2021, 0.25, 0.702], ["Te", "2e", 0.5664, 0.25, 0.8251], ["Te", "2e", 0.7059, 0.25, 0.4772], ["Te", "2e", 0.9639, 0.25, 0.166]], "relaxed_in": "r²SCAN+rVV10", "starting_structure": "a calculated one from the Alexandria database"}, "values": {"band_gap_eV": 0.0}, "ground_state": {"method": "r²SCAN+rVV10", "program": "dft", "energy_above_hull_meV_per_atom": 137, "band_gap_eV": 0.0, "band_gap_with_spin_orbit_eV": 0.0, "magnetic_order": "antiferromagnetic"}, "notes_on_the_results": {"notes": ["The valence and conduction bands overlap, by at least 0.28 eV."]}, "run_times": {"this_property": ["HSE06 single point with band energies, 2 runs (24 atoms, 30 k-points, bands at 10 k-points, spin-polarised): 92 s to 3.7 min each on 32 vCPUs.", "PBEsol+U single point, 6 runs (24 atoms, 6 k-points, spin-polarised): 8 to 29 s each on 4 vCPUs, summing to 2.0 min.", "PBEsol+U search for the lowest filling of the orbitals (24 atoms, 6 k-points, spin-polarised, light settings): 3.6 min on 4 vCPUs (AMD EPYC).", "Together these used 3.2 vCPU-hours."]}}